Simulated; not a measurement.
{"formula": "TlCaP3O9", "space_group": "P-6c2", "property": "spin–orbit splittings at the band edges", "method": {"name": "r²SCAN with spin–orbit coupling", "program": "dft", "known_error": "In our tests on 11 semiconductors with no atom heavier than tellurium, r²SCAN's split-off energies were typically 5% under the measured ones (in Carrier and Wei, arXiv:cond-mat/0403409), while its gaps are usually too narrow, and its spin splittings have had only one test against measurement (Sakano et al., arXiv:1205.3005)."}, "notes": ["The bands, and so the gap, were made self-consistent with spin–orbit coupling, with no atom moved.", "The remaining notes are on the crystal's structure and ground state.", "The gap in r²SCAN is typically 20 to 30% too narrow, by our tests.", "With spin–orbit coupling a gap in r²SCAN is usually too narrow, so it needn't be nearer the real one than the gap without."], "values": {"r²SCAN_gap_without_the_coupling_eV": 4.79, "r²SCAN_gap_with_the_coupling_eV": 4.56, "valence_top_at": "K", "conduction_bottom_at": "Γ", "valence_spin_splitting_meV": 9, "conduction_spin_splitting_meV": 0, "conduction_spin_splitting_coefficient_α_eV_Å": "under 0.05"}, "structure": {"cell": {"a": 6.905, "c": 10.494}, "sites": [["Tl", "2a", 0, 0, 0], ["Ca", "2c", "1/3", "2/3", 0], ["P", "6k", 0.4437, 0.0642, 0.25], ["O", "6k", 0.4402, 0.2945, 0.25], ["O", "12l", 0.0542, 0.3971, 0.1283]], "relaxed_in": "r²SCAN", "starting_structure": "a guess, made by putting other elements into another crystal's structure, and relaxing or resizing it with learned potentials"}, "ground_state": {"method": "r²SCAN", "program": "dft", "energy_above_hull_meV_per_atom": 0, "magnetic_order": "none"}, "notes_on_the_results": {"notes": ["Without the coupling, neither edge is a threefold level that lies clear of the other bands, so no split-off energy is given.", "Spins at the valence edge: the band's two branches lie 9.1 meV apart. The edge is a valley away from the k-points at which time reversal makes them meet, so it has no linear coefficient.", "Spins at the conduction edge: the band's two branches lie within 1 meV of each other. Near Γ they have no splitting that is linear in k, or one with a coefficient under 0.05 eV Å."]}, "run_times": {"this_property": ["r²SCAN+SOC single point with band energies (28 atoms, 48 k-points, with a search for the band edges over many further k-points): 94 s on 16 vCPUs (Intel Xeon)."]}}